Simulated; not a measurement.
{"formula": "Pd2Ag", "space_group": "C2/m", "property": "relaxed structure and formation energy", "method": {"name": "r²SCAN", "program": "dft", "known_error": "On alloys and other crystals with few anions or none in our tests, it missed measured formation enthalpies by 0.05 eV per atom and volumes by 1.5% on average. Its competing phases and elements may have used any of our builds. Put on one zero, their energies agreed within 0.13 meV per atom in nine of ten, but about one magnetic run in fifty ended in another state."}, "notes": ["A learned potential took the relaxation's first steps, and DFT finished it. No distortion of lower symmetry was looked for, except any that an order of spins or orbitals brings, so the crystal may be unstable against one.", "The hull is built from a list of measured and predicted phases of these elements, in the same method. Most of those were relaxed by a learned potential and then loosely by DFT, which in a few left the potential's cell as it was.", "In our tests the cohesive energies of 22 transition metals missed by 0.4 eV per atom on average, and a compound carries its elements' errors in proportion.", "The states at the Fermi level are averaged over about 0.1 eV.", "A label such as Pd1 counts that element's sites, in the structure's order.", "The formation energy is relative to fcc Pd (ferromagnetic in r²SCAN, unlike the real metal; the moments lower that metal by about 10 meV per Pd atom) and fcc Ag."], "values": {"formation_energy_eV_per_atom": -0.021, "energy_above_hull_meV_per_atom": 30, "cohesive_energy_eV_per_atom": 3.71, "band_gap_eV": 0.0, "states_at_fermi_level_per_eV_per_atom": 0.95, "unenhanced_sommerfeld_coefficient_mJ_per_K2_per_mol_of_atoms": 2.23, "density_g_per_cm3": 11.32, "volume_Å3_per_atom": 15.69, "magnetic_order": "none", "dimensions_of_bonding": 3, "is_polar": false, "nearest_neighbours_Å": {"Ag–Ag": 2.77, "Pd–Pd": 2.77}, "neighbours": {"Pd1": "8 Pd at 2.77 to 2.86 Å and 4 Ag (2 at 2.81 and 2 at 2.85 Å) [anticuboctahedron]", "Pd2": "7 Pd (2 at 2.77 and 5 at 2.79 Å) and 5 Ag (1 at 2.78 and 4 at 2.85 Å) [anticuboctahedron]", "Ag": "3 Ag (2 at 2.77 and 1 at 2.81 Å) and 9 Pd (1 at 2.78, 2 at 2.81 and 6 at 2.85 Å) [anticuboctahedron]"}, "lowest_mixture_of_other_formulas": [{"formula": "PdAg", "space_group": "R-3m", "share_of_atoms": 0.667, "formation_energy_eV_per_atom": -0.076, "structure_is_from": "the Materials Project"}, {"formula": "Pd", "share_of_atoms": 0.333}], "energy_above_that_mixture_meV_per_atom": 30}, "structure": {"cell": {"a": 10.473, "b": 2.77, "c": 6.727, "beta": 105.3}, "sites": [["Pd", "4i", 0.1398, 0, 0.0236], ["Pd", "4i", 0.1998, 0, 0.6433], ["Ag", "4i", 0.4719, 0, 0.693]], "relaxed_in": "r²SCAN", "before_relaxation": {"source": "a calculated one from the Alexandria database", "space_group": "C2/m", "cell": {"a": 10.566, "b": 2.806, "c": 6.798, "beta": 105.31}, "sites": [["Pd", "4i", 0.1401, 0, 0.0236], ["Pd", "4i", 0.2002, 0, 0.6434], ["Ag", "4i", 0.4722, 0, 0.693]]}}, "notes_on_the_results": {"notes": ["Another structure of this formula, one from Alexandria in space group I4/mmm, lies 18 meV per atom below the crystal. That structure has a formation energy of −0.039 eV per atom and 15.6 Å³ per atom, and is listed with 3 atoms in its primitive cell. On its own mesh of k-points, that structure's gap is zero in r²SCAN.", "No lower state came from starting with parallel or opposed spins."]}, "run_times": {"relaxation_and_ground_state": ["The learned potential PET-MAD, first guess at the structure, which DFT may not use (6 atoms): 11 s on 4 vCPUs (AMD EPYC).", "r²SCAN single point, 11 runs (6 atoms): from 11 s (432 k-points, light settings) to 56 s (972 k-points) on 4 vCPUs (Intel Xeon), summing to 4.7 min.", "r²SCAN single point, 2 runs (12 atoms, spin-polarised, light settings): 11 s (200 k-points) and 18 s (216 k-points) on 16 vCPUs.", "r²SCAN relaxation (6 atoms, 480 k-points, 6 steps): 8 s on 16 vCPUs (AMD EPYC).", "r²SCAN single point with band energies (6 atoms, 480 k-points, bands at 614 k-points): 12 s on 16 vCPUs (AMD EPYC).", "Together these used 32 vCPU-minutes."]}}